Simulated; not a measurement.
{"formula": "Ba2MgRuO6", "space_group": "Fm-3m", "property": "relaxed structure and formation energy", "method": {"name": "r²SCAN", "program": "dft", "known_error": "On oxides and halides in our tests, it missed measured formation enthalpies by 0.07 eV per atom and volumes by 1% on average. Its competing phases and elements may have used one too. Put on one zero, their energies agreed within 0.13 meV per atom in nine of ten, but about one magnetic run in fifty ended in another state."}, "notes": ["A learned potential took the relaxation's first steps, and DFT finished it. No distortion of lower symmetry was looked for, except any that an order of spins or orbitals brings, so the crystal may be unstable against one.", "The hull is built from a list of measured and predicted phases of these elements, in the same method. Most of those were relaxed by a learned potential and then loosely by DFT, which in a few left the potential's cell as it was.", "In our tests the cohesive energies of 22 transition metals missed by 0.4 eV per atom on average, and a compound carries its elements' errors in proportion.", "The states at the Fermi level are averaged over about 0.1 eV.", "The formation energy is relative to bcc Ba, hcp Mg, hcp Ru and O₂ molecules.", "Our list of phases has no other structure of this formula, so none was compared.", "Without a U, r²SCAN can turn an insulating oxide or halide with moments into a metal.", "The calculation leaves out spin–orbit coupling, which is strong on Ru, and can change or remove the moments, and with them the order and any gap.", "r²SCAN can give a metal moments that are too large, or that the real one lacks, and can choose the wrong order."], "caution": "Some of these results are doubtful; see the notes after them.", "values": {"formation_energy_eV_per_atom": -2.368, "energy_above_hull_meV_per_atom": 0, "cohesive_energy_eV_per_atom": 5.28, "band_gap_eV": 0.0, "states_at_fermi_level_per_eV_per_atom": 0.56, "unenhanced_sommerfeld_coefficient_mJ_per_K2_per_mol_of_atoms": 1.32, "density_g_per_cm3": 6.3, "volume_Å3_per_atom": 13.07, "magnetic_order": "ferromagnetic", "kind_of_order_is_decided_in_this_method": true, "net_moment_μB_per_formula_unit": 2.0, "dimensions_of_bonding": 3, "is_polar": false, "nearest_neighbours_Å": {"Ru–O": 1.93, "Mg–O": 2.1, "Ba–O": 2.85}, "neighbours": {"Ba": "12 O at 2.85 Å [BaO₁₂ cuboctahedron]", "Mg": "6 O at 2.10 Å [MgO₆ octahedron]", "Ru": "6 O at 1.93 Å [RuO₆ octahedron]", "O": "1 Ru at 1.93 Å, 1 Mg at 2.10 Å and 4 Ba at 2.85 Å"}, "shortest_distances_of_other_pairs_Å": {"Ba–Mg": 3.49, "Ba–Ru": 3.49}, "lowest_mixture_of_other_formulas": [{"formula": "Ba3MgRu2O9", "space_group": "P6_3/mmc", "share_of_atoms": 0.75, "formation_energy_eV_per_atom": -2.339, "structure_is_from": "the Materials Project"}, {"formula": "BaO2", "space_group": "I4/mmm", "share_of_atoms": 0.15, "formation_energy_eV_per_atom": -2.087, "structure_is_from": "the Materials Project"}, {"formula": "MgO", "space_group": "Fm-3m", "share_of_atoms": 0.1, "formation_energy_eV_per_atom": -2.973, "structure_is_from": "the Materials Project"}], "energy_above_that_mixture_meV_per_atom": -3}, "structure": {"cell": {"a": 8.055}, "sites": [["Ba", "8c", 0.25, 0.25, 0.25], ["Mg", "4a", 0, 0, 0], ["Ru", "4b", 0.5, 0.5, 0.5], ["O", "24e", 0.2607, 0, 0]], "relaxed_in": "r²SCAN", "before_relaxation": {"source": "a calculated one from the Alexandria database", "space_group": "Fm-3m", "cell": {"a": 8.16}, "sites": [["Ba", "8c", 0.25, 0.25, 0.25], ["Mg", "4a", 0, 0, 0], ["Ru", "4b", 0.5, 0.5, 0.5], ["O", "24e", 0.26, 0, 0]]}}, "notes_on_the_results": {"notes": ["Through its 12 O, Ba shares faces with 6 Ba, 4 Mg and 4 Ru, and corners with 12 Ba. Through its 6 O, Mg shares faces with 8 Ba, and corners with 6 Ru. Through its 6 O, Ru shares faces with 8 Ba, and corners with 6 Mg.", "The relaxed crystal is itself among the listed phases, one from Alexandria.", "The Ru ions lie on a symmetry axis and, by a rough count from the net moment, may have their d level partly filled. Uniform strains that split it led to no clearly lower state, but no run started from a Jahn–Teller distortion that alternates from ion to ion. So r²SCAN could have missed a gap that needs such a distortion, or an order of the orbitals or charges."]}, "run_times": {"relaxation_and_ground_state": ["The learned potential PET-MAD, first guess at the structure, which DFT may not use (10 atoms): 13 s on 4 vCPUs (AMD EPYC).", "r²SCAN single point, 13 runs: from 6 s (10 atoms, 5×5×5 k-mesh, spin-polarised, light settings) to 16 s (20 atoms, 108 k-points, spin-polarised, light settings) on 4 vCPUs (AMD EPYC), summing to 2.1 min.", "r²SCAN single point, 2 runs (spin-polarised): 15 s (20 atoms, 432 k-points) and 18 s (40 atoms, 64 k-points, light settings) on 16 vCPUs (AMD EPYC).", "r²SCAN relaxation, 2 runs (spin-polarised, 5 steps): 14 s (10 atoms, 7×7×7 k-mesh) and 14 s (20 atoms, 196 k-points) on 16 vCPUs (AMD EPYC).", "r²SCAN single point with band energies (10 atoms, 864 k-points, bands at 72 k-points, spin-polarised): 12 s on 16 vCPUs (AMD EPYC).", "r²SCAN single point with band energies (10 atoms, 864 k-points, bands at 5 k-points, spin-polarised): 15 s on 4 vCPUs (AMD EPYC).", "Together these used 30 vCPU-minutes."]}}